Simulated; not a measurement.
{"material": "amorphous SiO₂/largely crystalline HfO₂ with an oxide layer of 75% Sn and 25% Ag", "family": "dipole layers between amorphous silica and largely crystalline hafnia", "design": {"dopant": "Sn", "codopant": "Ag", "share": 25}, "added_cations_1e14_per_cm2": {"Ag": 1.81, "Sn": 5.44}, "method": "Learned potentials made this structure. NEP89 quenched the two films, and PET-MAD relaxed them, and then, with every mass set to 25 u, melted the middle of the stack at 5000 K, held it at 3200 K for 4.5 ps, cooled it to 1400 K in 9 ps and then to 100 K, and relaxed it. r²SCAN at 500 eV (PAW, Γ point, dipole correction) then relaxed it for up to 12 steps, towards 0.12 eV/Å. Atoms tagged 0 stayed where the potentials put them, and those tagged 2 moved as one body. The undoped stacks' and crystalline oxides' values were calculated beforehand in the DFT code, with the same PAW files. A threshold shift is the vacuum step of a blank, which is the same stack with a layer of HfO₂, less this stack's.", "check_against_measurements": "This method missed its check: for six elements, differences between mean shifts were 0.32 V off, where 0.25 was allowed and predicting no change gives 0.44. That supports a large change's direction, and not its size. The other quantities are unchecked. No measured shift was compared for Ag. No measured shift was compared for Sn.", "limits": "There is no silicon channel, gate metal or fixed charge, and the layer was put at the interface by hand. The potentials have no explicit long-range electrostatics. PET-MAD's energies favour large dipoles more than r²SCAN's do, so it probably exaggerates differences between layers. The slab's free faces can set its gap. The melt's height is fixed by an assumed volume for each oxide, which the added thickness mostly repeats.", "note": "This is one small glass. Its step scatters from glass to glass by 0.6 to 1.2 V, depending on the layer, so only the mean of many is a prediction. A state's shares are as the DFT code divides it among the atoms, and another division would give other shares.", "zero_of_the_shifts": "The blank only adds HfO₂ to HfO₂, which should shift nothing, yet its vacuum step lies 0.26 ± 0.05 V from that of the stack with no layer, for an unknown cause. So the zero of these shifts is unsure by about that much, and those from the blank were mostly more negative than the measured ones. This layer's mean shift is negative from the blank and positive from the stack with no layer, so the calculation doesn't show which way it moves a threshold.", "threshold_shift_of_all_cells_V": {"mean": -0.268, "standard_error": 0.071, "cells": 116, "mean_from_the_stack_with_no_layer": 0.018}, "r2SCAN": {"vacuum_step_hafnia_less_silica_eV": -1.922, "slab_gap_eV": 1.612, "highest_filled_state_shares": {"Si": 0.03, "O": 0.46, "Hf": 0.01, "Sn": 0.32, "Ag": 0.18}, "lowest_empty_state_shares": {"Si": 0.04, "O": 0.55, "Hf": 0.02, "Sn": 0.37, "Ag": 0.02}, "threshold_shift_V": 0.144, "largest_force_left_eV_per_angstrom": 0.163, "dopants": {"Ag": {"effective_coordination_number": 3.56, "oxygen_bond_angstrom": 2.461, "share_of_its_oxygens_on_Si": 0.5, "share_of_its_oxygens_on_Hf": 0.62}, "Sn": {"effective_coordination_number": 4.51, "oxygen_bond_angstrom": 2.017, "share_of_its_oxygens_on_Si": 0.32, "share_of_its_oxygens_on_Hf": 0.6}}, "Si_O_Si_bridges": 43, "oxygens_on_one_Si": 10, "O_O_bonds": 1}, "structure_from_the_learned_potentials": {"cell_angstrom": [10.5, 10.5, 29.0], "elements": "Si O O Si O O O O O O O O O O Si O O O O Si O Si O Si O O O Si O O Si O Si Si O O O O O Si O O Si Si Si Si Si O O O O O O Si Si O O O Si Si Si Si O O O O O O Si Si O O O O O Hf O O Hf Hf O O O Hf Hf O Hf O Hf O O Hf O O O O O O O O O O Hf Hf O Hf O Hf Hf Hf O O Hf O O O O O O O O Hf O O O O O O Hf O O Hf O Hf Hf O Hf O Hf Hf Hf O O O O O O Sn O O O O Sn O O O Sn Ag O Sn Sn O Sn O Ag", "tags": "011000001100101101111111010100100110011011101011111001101100001100000110122221121212221222111222221221211121111121112211121121211222111122212122111111111111111111111", "positions_angstrom": [[5.218, 5.362, 7.91], [3.14, 1.686, 12.456], [8.107, 5.921, 9.507], [4.324, 3.213, 6.022], [1.137, 1.319, 5.837], [6.629, 0.207, 6.04], [0.399, 10.289, 7.992], [4.559, 6.758, 7.352], [2.919, 0.888, 9.204], [4.841, 4.081, 11.732], [2.836, 3.386, 5.38], [2.194, 7.564, 6.567], [0.973, 8.404, 9.832], [7.838, 1.337, 8.157], [2.355, 2.422, 9.182], [0.21, 5.442, 9.84], [4.456, 1.588, 6.15], [8.931, 9.059, 9.627], [6.102, 7.302, 10.639], [7.868, 2.427, 14.11], [5.299, 5.239, 9.495], [3.997, 10.184, 9.186], [3.079, 7.507, 14.878], [6.384, 3.6, 11.739], [0.028, 6.51, 5.419], [9.532, 9.609, 12.148], [10.154, 7.907, 7.572], [1.648, 2.258, 12.066], [5.563, 3.87, 5.146], [4.366, 4.037, 7.444], [9.556, 0.743, 12.104], [4.326, 9.26, 6.199], [7.028, 4.199, 5.847], [9.394, 5.018, 9.044], [8.432, 7.317, 11.708], [3.38, 8.829, 8.564], [7.637, 2.713, 6.056], [4.598, 9.702, 10.617], [5.665, 7.087, 14.876], [1.472, 2.885, 6.116], [3.519, 3.39, 9.681], [6.988, 9.472, 11.575], [5.562, 8.65, 11.383], [0.607, 7.782, 6.249], [4.06, 4.692, 10.435], [0.201, 0.11, 6.37], [8.466, 8.876, 11.169], [7.231, 4.999, 11.798], [8.697, 1.188, 13.4], [5.346, 4.468, 18.406], [4.754, 8.129, 12.685], [1.792, 2.91, 7.708], [9.182, 0.542, 6.059], [7.387, 6.314, 10.876], [8.134, 2.15, 9.579], [9.522, 5.233, 7.469], [9.041, 3.437, 9.261], [1.357, 2.507, 10.477], [10.381, 8.952, 8.805], [7.81, 1.194, 6.555], [5.103, 0.162, 6.592], [3.623, 8.076, 7.138], [8.951, 1.233, 10.683], [6.826, 2.687, 10.445], [5.194, 0.178, 8.199], [0.514, 9.245, 5.535], [6.644, 5.122, 7.142], [0.252, 3.848, 5.643], [9.777, 5.136, 5.881], [4.484, 8.109, 14.312], [3.194, 2.187, 16.629], [8.309, 4.967, 5.16], [1.939, 4.939, 18.174], [5.418, 8.578, 22.03], [5.419, 5.859, 21.845], [1.921, 7.113, 23.427], [1.92, 5.86, 21.845], [0.844, 4.29, 16.186], [7.078, 8.664, 18.118], [5.416, 1.858, 23.419], [1.897, 0.44, 14.817], [3.666, 0.565, 23.783], [3.74, 5.09, 16.386], [7.167, 9.696, 22.316], [0.168, 4.451, 22.333], [1.915, 3.333, 22.037], [2.025, 6.178, 16.148], [7.164, 3.005, 23.853], [8.914, 1.858, 23.421], [8.917, 3.336, 22.04], [10.158, 1.915, 16.542], [1.359, 0.922, 16.621], [3.886, 1.906, 19.422], [7.167, 8.26, 23.849], [1.911, 0.609, 21.832], [8.922, 5.864, 21.852], [8.914, 0.611, 21.832], [1.92, 8.58, 22.029], [0.109, 10.312, 20.006], [0.165, 3.004, 23.854], [5.416, 0.607, 21.831], [5.899, 6.995, 17.755], [3.667, 4.448, 22.326], [2.154, 0.726, 19.756], [0.188, 4.754, 20.094], [5.44, 6.161, 19.721], [3.669, 8.261, 23.848], [1.97, 6.22, 19.774], [8.671, 0.899, 19.797], [0.115, 3.778, 18.11], [7.168, 10.004, 20.219], [6.821, 1.945, 19.329], [5.418, 7.112, 23.428], [3.019, 5.865, 10.657], [3.506, 4.589, 20.189], [3.674, 9.996, 20.261], [7.164, 0.563, 23.788], [3.671, 5.816, 23.8], [7.275, 4.778, 20.152], [7.118, 7.327, 19.883], [4.651, 9.723, 14.63], [3.668, 9.696, 22.312], [0.025, 9.771, 16.41], [1.547, 2.308, 18.527], [7.168, 5.817, 23.806], [6.604, 2.787, 13.138], [8.918, 8.582, 22.038], [0.57, 1.109, 12.417], [8.735, 0.256, 16.188], [5.418, 3.332, 22.034], [0.176, 5.817, 23.809], [1.914, 1.858, 23.42], [7.649, 9.086, 16.116], [3.499, 3.604, 18.338], [8.975, 6.308, 19.729], [9.005, 7.785, 18.235], [0.169, 9.698, 22.314], [0.163, 0.563, 23.789], [8.92, 7.115, 23.434], [0.226, 8.8, 18.314], [7.167, 4.45, 22.331], [4.196, 2.281, 15.554], [3.665, 3.006, 23.849], [0.172, 8.261, 23.848], [3.721, 7.129, 19.698], [8.811, 3.752, 14.089], [1.295, 3.59, 12.947], [3.666, 0.878, 14.202], [7.015, 4.278, 16.429], [9.137, 2.627, 18.929], [1.473, 7.377, 17.608], [5.623, 9.98, 18.053], [0.135, 4.319, 14.351], [7.51, 1.722, 15.5], [0.306, 7.423, 19.962], [8.598, 10.38, 18.115], [7.344, 3.71, 18.4], [1.064, 8.078, 13.318], [0.656, 6.204, 14.585], [1.221, 6.74, 10.994], [5.375, 0.537, 19.676], [8.989, 5.056, 18.107], [5.629, 5.661, 16.327], [1.908, 10.146, 18.115], [7.8, 7.997, 14.194]]}, "structure_after_r2SCAN": {"cell_angstrom": [10.5, 10.5, 29.0], "elements": "Si O O Si O O O O O O O O O O Si O O O O Si O Si O Si O O O Si O O Si O Si Si O O O O O Si O O Si Si Si Si Si O O O O O O Si Si O O O Si Si Si Si O O O O O O Si Si O O O O O Hf O O Hf Hf O O O Hf Hf O Hf O Hf O O Hf O O O O O O O O O O Hf Hf O Hf O Hf Hf Hf O O Hf O O O O O O O O Hf O O O O O O Hf O O Hf O Hf Hf O Hf O Hf Hf Hf O O O O O O Sn O O O O Sn O O O Sn Ag O Sn Sn O Sn O Ag", "tags": "011000001100101101111111010100100110011011101011111001101100001100000110122221121212221222111222221221211121111121112211121121211222111122212122111111111111111111111", "positions_angstrom": [[5.218, 5.362, 7.91], [3.032, 1.651, 12.126], [8.085, 5.953, 9.411], [4.324, 3.213, 6.022], [1.137, 1.319, 5.837], [6.629, 0.207, 6.04], [0.399, 10.289, 7.992], [4.559, 6.758, 7.352], [2.889, 0.911, 9.122], [4.738, 4.151, 11.732], [2.836, 3.386, 5.38], [2.194, 7.564, 6.567], [0.943, 8.438, 9.871], [7.838, 1.337, 8.157], [2.295, 2.418, 9.156], [0.143, 5.449, 9.918], [4.456, 1.588, 6.15], [8.923, 9.13, 9.588], [6.156, 7.453, 10.344], [7.803, 2.66, 14.064], [5.235, 5.246, 9.499], [3.958, 10.223, 9.137], [3.253, 7.628, 14.639], [6.29, 3.714, 11.664], [0.028, 6.51, 5.419], [9.461, 9.719, 12.127], [10.154, 7.907, 7.572], [1.552, 2.307, 11.909], [5.563, 3.87, 5.146], [4.366, 4.037, 7.444], [9.404, 0.851, 12.119], [4.326, 9.26, 6.199], [7.028, 4.199, 5.847], [9.38, 5.033, 9.042], [8.406, 7.378, 11.608], [3.38, 8.829, 8.564], [7.637, 2.713, 6.056], [4.582, 9.86, 10.581], [5.826, 7.143, 14.377], [1.472, 2.885, 6.116], [3.37, 3.441, 9.734], [6.948, 9.527, 11.507], [5.551, 8.716, 11.176], [0.607, 7.782, 6.249], [3.958, 4.756, 10.428], [0.201, 0.11, 6.37], [8.433, 8.954, 11.115], [7.105, 5.132, 11.7], [8.49, 1.205, 13.44], [5.396, 4.608, 17.764], [4.637, 8.031, 12.315], [1.792, 2.91, 7.708], [9.182, 0.542, 6.059], [7.352, 6.405, 10.739], [8.043, 2.211, 9.552], [9.522, 5.233, 7.469], [8.991, 3.465, 9.257], [1.172, 2.398, 10.335], [10.381, 8.952, 8.805], [7.81, 1.194, 6.555], [5.103, 0.162, 6.592], [3.623, 8.076, 7.138], [8.79, 1.314, 10.716], [6.719, 2.785, 10.374], [5.194, 0.178, 8.199], [0.514, 9.245, 5.535], [6.644, 5.122, 7.142], [0.252, 3.848, 5.643], [9.777, 5.136, 5.881], [4.613, 8.16, 13.934], [3.157, 2.302, 16.006], [8.309, 4.967, 5.16], [1.975, 5.212, 17.648], [5.426, 8.886, 21.43], [5.427, 6.167, 21.246], [1.929, 7.421, 22.828], [1.928, 6.168, 21.246], [0.837, 4.467, 15.735], [7.054, 8.813, 17.507], [5.424, 2.166, 22.819], [2.152, 0.132, 14.344], [3.674, 0.873, 23.184], [3.712, 5.145, 15.866], [7.175, 10.004, 21.716], [0.176, 4.759, 21.734], [1.923, 3.641, 21.437], [2.026, 6.378, 15.722], [7.173, 3.313, 23.254], [8.923, 2.166, 22.822], [8.926, 3.644, 21.441], [10.266, 1.922, 15.793], [1.425, 0.959, 15.969], [3.924, 2.135, 18.787], [7.175, 8.568, 23.25], [1.919, 0.918, 21.233], [8.93, 6.172, 21.252], [8.923, 0.919, 21.233], [1.928, 8.888, 21.43], [0.126, 10.541, 19.485], [0.174, 3.313, 23.255], [5.424, 0.915, 21.232], [5.839, 7.156, 17.172], [3.676, 4.756, 21.726], [2.158, 0.984, 19.165], [0.198, 5.027, 19.514], [5.41, 6.329, 19.114], [3.678, 8.57, 23.249], [1.98, 6.563, 19.179], [8.702, 1.084, 19.175], [0.158, 4.044, 17.642], [7.172, 10.257, 19.625], [6.875, 2.139, 18.692], [5.427, 7.42, 22.829], [2.958, 5.96, 10.616], [3.591, 4.874, 19.57], [3.686, 10.274, 19.659], [7.173, 0.871, 23.189], [3.679, 6.124, 23.201], [7.282, 4.972, 19.531], [7.092, 7.533, 19.29], [4.944, 9.767, 14.13], [3.677, 10.004, 21.712], [0.061, 9.808, 15.765], [1.584, 2.573, 17.979], [7.177, 6.125, 23.206], [6.534, 2.909, 13.073], [8.927, 8.891, 21.438], [0.365, 1.363, 12.506], [8.802, 0.35, 15.555], [5.426, 3.64, 21.435], [0.184, 6.125, 23.209], [1.923, 2.166, 22.821], [7.651, 9.215, 15.57], [3.488, 3.816, 17.708], [8.927, 6.52, 19.13], [8.984, 7.901, 17.611], [0.178, 10.006, 21.714], [0.171, 0.871, 23.19], [8.929, 7.423, 22.834], [0.135, 9.032, 17.792], [7.176, 4.758, 21.731], [4.268, 2.307, 15.048], [3.674, 3.314, 23.25], [0.181, 8.569, 23.248], [3.748, 7.406, 19.133], [8.876, 3.818, 13.67], [1.426, 3.726, 12.705], [3.847, 0.839, 13.729], [7.075, 4.51, 15.777], [9.198, 2.789, 18.294], [1.476, 7.605, 17.17], [5.648, 10.176, 17.458], [0.137, 4.57, 13.91], [7.562, 2.034, 15.528], [0.248, 7.693, 19.425], [8.776, 10.457, 17.559], [7.387, 3.86, 17.732], [1.154, 8.647, 13.307], [0.578, 6.474, 14.249], [1.163, 6.791, 11.062], [5.396, 0.771, 19.052], [8.975, 5.231, 17.521], [5.591, 5.76, 15.777], [1.839, 10.35, 17.587], [8.237, 7.746, 14.029]]}, "run_times": ["melt and quench of 2 cells with the learned potential PET-MAD, 64 runs (165 atoms): 2,189 to 5,012 s each on 4 vCPUs (AMD EPYC, Intel Xeon).", "r²SCAN relaxation, 127 runs (165 atoms): 136 to 1,533 s each on 16 vCPUs (AMD EPYC, Intel Xeon).", "HSE06 single point, 4 runs (165 atoms): 758 to 1,166 s each on 16 vCPUs (Intel Xeon)."]}